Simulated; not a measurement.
{"formula": "FeSe2", "space_group": "Pa-3", "property": "point defect", "of": {"defect": "F on Se's site"}, "method": {"name": "r²SCAN supercell at one k-point, searched from several starting structures in PBEsol, corrected for its size, and set against HSE06's band edges", "program": "VASP 6.6.1, with our DFT code for the band edges and the permittivity, and pydefect 0.10.1 for the correction"}, "notes": ["Charges from +1 to −1 were calculated, in a supercell of 48 atoms whose images lie 10.0 Å apart. There, at one mean-value k-point, away from Γ, VASP relaxed eleven defect structures with PBEsol, and then, with r²SCAN, the best at each charge that the defect held. A relaxation stops, often at its first step in the second functional, once it is predicted to gain under 4 meV more in the first or 8 meV in the second, and that gain is counted. One that runs out of steps may have up to 50 meV left. The size correction (after Kumagai and Oba) uses a static permittivity of 21, from our DFT code's perturbation theory with r²SCAN. That functional gives this crystal a direct gap of only 0.47 eV, so the permittivity is a rough one, from a coarse k-mesh that avoids the points of high symmetry.", "Only the nearest neighbours are listed, so longer bonds may be left out. HSE06 may make the gap of a non-magnetic compound of Fe far too wide, as it does pyrite's by over 1 eV, so levels may lie nearer one edge or both than is given. The edges' error also passes into the formation energies of charged states, and of those with a shallow or localised carrier.", "The remaining notes are on the crystal's structure and ground state.", "A real form can lie above another if it is made at high pressure or temperature. DFT can also misrank two forms, as r²SCAN puts rutile above anatase, and hcp Co above bcc."], "caution": "Some of these results are doubtful; see the notes after them.", "values": {"host_band_gap_eV": 1.58, "stable_charges": [1, 0], "transition_levels": [{"charges": "+1/0", "above_valence_band_eV": 1.23, "below_conduction_band_eV": 0.35}], "formation_energy_with_fermi_level_at_valence_band_top_eV": {"+1": 1.21, "0": 2.44, "-1": 4.23}, "formation_energy_with_fermi_level_in_mid_gap_eV": 2.0, "growth_for_these_energies": {"favours_the_defect": "most", "chemical_potentials_from_elements_at_0_K_eV": {"F": -3.17, "Se": 0.0}, "in_equilibrium_with": ["the phases into which the crystal would decompose, in its place", "elemental Se", "solid Fe₄Se₅ from our own calculations", "solid FeF₃ from the Materials Project"]}, "unpaired_electrons": {"+1": 0, "0": 1}, "capture_of_a_carrier": {"charge_before": 0, "captures": "hole", "zero_phonon_line_eV": 1.23, "relaxation_energy_eV": 0.14, "mean_phonon_energy_meV": 30, "huang_rhys_factor": 4.7, "classical_barrier_to_nonradiative_capture_eV": 2.14, "emission_peak_if_radiative_eV": 1.09, "emission_width_at_300_K_eV": 0.21}}, "structure": {"cell": {"a": 5.771}, "sites": [["Fe", "4a", 0, 0, 0], ["Se", "8c", 0.3775, 0.3775, 0.3775]], "relaxed_in": "r²SCAN", "starting_structure": "a calculated one from the Materials Project"}, "ground_state": {"method": "r²SCAN", "program": "our DFT code", "energy_above_hull_meV_per_atom": 52, "magnetic_order": "none"}, "notes_on_the_results": {"notes": ["Aligned by the mean electrostatic potential, HSE06's valence-band top lies 0.89 eV below r²SCAN's, and its conduction-band bottom 0.21 eV above r²SCAN's, whose gap is 0.48 eV with the supercell's settings. Unless it is said below, a deep level stays put while those edges move, so its depth changes by that edge's shift.", "No negative state was found to be stable in the gap (though the crossing (0/−1) lies only 0.21 eV inside the conduction band).", "At a charge of +1, it has 3 Fe at 2.36 to 2.44 Å and 1 Se at 2.65 Å, where Se had 3 Fe at 2.40 Å and 1 Se at 2.45 Å. At a charge of 0, with one unpaired electron and 76% of the atoms' spin on three Fe and one Se, it has 3 Fe at 2.23 to 2.53 Å, where Se had 3 Fe at 2.40 Å and 1 Se at 2.45 Å (of which 1 Se is now 2.75 Å away), and lies 0.3 Å off the site.", "These energies put the crystal 52 meV per atom above its competing phases of other formulas, so it is taken as level with them, which narrows the chemical potentials' range or fixes them.", "At a charge of 0 the defect can capture a hole from the valence-band top, which frees 1.23 eV. The atoms then move, by 1.4 amu^½ Å in mass-weighted distance, and give 0.14 eV to phonons, so the emission peaks at 1.09 eV. By the forces that set off that motion, the phonons' mean energy is 30 meV, and so the Huang–Rhys factor is 4.7. That makes the band 0.15 eV wide at half its height in the cold, and 0.21 eV at 300 K. The two states' parabolas cross 2.1 eV up, which is the classical barrier to capture without light. Any error in HSE06's gap passes into these energies. Stiff modes rule the phonons' mean energy, so the Huang–Rhys factor is a lower bound. In our tests in GaN, this method's emission peaks were 0.15 to 0.9 eV too low.", "F₂ is taken as no richer than at 1000 K and 1 bar, and all else is at 0 K. No growth is in equilibrium with so unstable a crystal. Its own atoms' chemical potentials are on average 0.05 eV higher than those that are used, and one element's may be many times that, which would shift the formation energies, but not the levels.", "The remaining notes are on the crystal's structure and ground state.", "Another structure of this formula, a measured one (COD 9017436) in space group Pnnm, lies 31 meV per atom below the crystal.", "In r²SCAN, a gap as narrow as this crystal's is often half the real one, or less."], "on_the_method": {"known_error": "Twenty donors' levels were 0.15 eV from measured ones on average, but the seven deeper than 0.1 eV were 0.4 off and the worst 1.4; formation energies were 0.5 eV off for Schottky and Frenkel pairs, nearly all in halides, and a like calculation of neutral oxygen vacancies was 0.8 eV off."}}, "run_times": {"this_property": ["Our DFT code, r²SCAN single point (12 atoms, 54 k-points): 8 s on 4 vCPUs (Intel Xeon).", "Our DFT code, HSE06 single point with band energies (12 atoms, 5×5×5 k-mesh, bands at 1 k-point): 2.2 min on 16 vCPUs (Intel Xeon).", "Our DFT code, r²SCAN single point with band energies (12 atoms, 5×5×5 k-mesh, bands at 4 k-points): 4 s on 4 vCPUs (AMD EPYC).", "Our DFT code, r²SCAN DFPT permittivity and Born charges with their ground state (12 atoms, 54 k-points): 4.0 min on 4 vCPUs (AMD EPYC).", "Our DFT code, r²SCAN DFPT Γ-point phonons with their ground state (12 atoms, 54 k-points): 12 min on 16 vCPUs (Intel Xeon).", "pydefect, finite-size charge corrections, 13 runs: 1 to 3 s each on 4 vCPUs (AMD EPYC), summing to 25 s.", "Its runs, timed or not, include those on the perfect crystal, and any on an element, but not those behind its hull of competing phases."]}}